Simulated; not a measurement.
{"material": "amorphous Si₆₁Mg₂₉Ti₁₀ oxynitride with 31% N", "family": "silicate, aluminate and oxynitride glasses", "design": {"Al": 0, "Mg": 29, "Sr": 0, "La": 0, "Y": 0, "Sc": 0, "Ta": 0, "Ti": 10, "nitrogen": 31}, "nominal_atomic_percent": {"Si": 24.59, "Mg": 11.69, "Ti": 4.03, "O": 41.18, "N": 18.5}, "method": "A learned potential (a NEP fitted to r²SCAN) cooled 16 melts of about 400 atoms from 3979 K at 7 K/ps in LAMMPS. Anions were kept from pairing in the melts, and any percentage of N in the name is of the anions. The densities and neighbours are the potential's, at 300 K, over the 16 that stayed amorphous. The mean coordination counts the anions around a cation, which lie within 2.7 Å of Mg, 2.1 Å of Si and 2.55 Å of Ti, or 0.1 Å more for nitrogen. The neighbours are counted in the same way. The rest are means over small cells, which the potential quenched faster. r²SCAN in the DFT code relaxed the atoms without spin, in a cell whose volume the potential had set, and HSE06 was run on the result. A gap lies between a cell's highest filled and lowest empty levels at Γ, so tail and defect states count. The formation energy is from the elements' crystals and O₂ and N₂ molecules, with no correction. The quench is many orders of magnitude faster than any real melt's, and the glass has no hydrogen or pores, so a deposited film may be denser or lighter. This composition may crystallise, unmix or lose nitrogen when it is really melted.", "check_against_measurements": {"summary": "This method's density was compared with 56 measurements on bulk silicate, aluminate and oxynitride glasses, of which 23 were new after the potential's last refit. It was 4% low on average and 11% low at worst, in the only glass with Ta, and a change between two glasses was off by 3.7% (root mean square). Only one glass had Ti, and every one with nitrogen also had Mg, Sr, Sc, Y or La. The number density is the same quantity over the known mean mass, so it has the same errors. No deposited film was compared, and nor was any gap, formation energy or coordination number.", "properties": {"density": {"bar": "met", "least_change_taken_as_resolved": "8%"}, "number density": {"bar": "met", "least_change_taken_as_resolved": "8%"}}}, "density_g_per_cm3": {"mean": 2.78, "standard_error": 0.012}, "atoms_per_nm3": {"mean": 80.274, "standard_error": 0.328}, "mean_coordination": {"mean": 4.3, "standard_error": 0.008}, "formation_energy_ev_per_atom": {"mean": -2.322, "standard_error": 0.01}, "r2scan_gap_ev": {"mean": 2.312, "standard_error": 0.104}, "hse06_gap_ev": {"mean": 3.456, "standard_error": 0.113}, "each_glass_density_g_per_cm3": [2.759, 2.783, 2.745, 2.829, 2.747, 2.82, 2.809, 2.709, 2.727, 2.806, 2.83, 2.861, 2.699, 2.789, 2.771, 2.802], "neighbours": {"Mg": {"O": {"number": 3.574, "distance_angstrom": 2.097}, "N": {"number": 1.122, "distance_angstrom": 2.195}}, "Si": {"O": {"number": 2.356, "distance_angstrom": 1.648}, "N": {"number": 1.648, "distance_angstrom": 1.723}}, "Ti": {"O": {"number": 3.093, "distance_angstrom": 1.967}, "N": {"number": 1.868, "distance_angstrom": 2.017}}}, "small_cells": {"asked": 6, "relaxed": 6, "with_hse06": 6, "whose_relaxation_ended_early": 0, "with_crystalline_order": 0}, "run_times": ["a learned potential's quench at 7 K/ps in LAMMPS, 4 melts to a run, 4 runs (399 to 402 atoms): 4,578 to 5,306 s each on 4 vCPUs (AMD EPYC).", "a learned potential's quench of 6 small cells in LAMMPS (77 atoms): 271 s on 4 vCPUs (AMD EPYC).", "r²SCAN relaxation, 6 runs (77 to 82 atoms): 26 to 99 s each on 16 vCPUs (AMD EPYC, Intel Xeon).", "r²SCAN single point, 6 runs (77 to 82 atoms): 6 to 14 s each on 16 vCPUs (AMD EPYC, Intel Xeon).", "HSE06 single point, 6 runs (77 to 82 atoms): 15 to 25 s each on 16 vCPUs (AMD EPYC, Intel Xeon)."]}